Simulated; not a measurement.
{"formula": "Ba2SrSn2Sb4", "space_group": "C2/m", "property": "Mössbauer parameters", "of": {"nucleus": "119Sn"}, "method": {"name": "r²SCAN+rVV10", "program": "dft", "known_error": "In our tests its isomer shifts missed 27 measured ones by 0.12 mm/s on average, and its splittings were typically a quarter off, and too large for tin(II)."}, "notes": ["The parameters are for atoms at rest. Velocities are for the γ ray of 23.87 keV. The splitting has the sign of eQVzz, for the excited level's tabulated quadrupole moment Q of −132 mb (Stone, IAEA, INDC(NDS)-0833, 2021).", "The isomer shift is against CaSnO₃ or SnO₂, from the density at the nucleus by a straight line that is fitted to the measured shifts of 27 sites. How well it ranks similar crystals hasn't been tested.", "Spin–orbit coupling is left out, which can move the gradients at and beside Sn and Sb. In our tests it moved some heavy elements' by next to nothing, and Bi's in Bi₂Se₃ by over half."], "values": {"sites": {"Sn": {"isomer_shift_mm_per_s": 2.71, "quadrupole_splitting_mm_per_s": 0.98, "Vzz_1e21_V_per_m2": -11.4, "asymmetry": 0.51, "Vzz_axis": "towards a neighbouring Sb"}}}, "structure": {"cell": {"a": 16.598, "b": 5.265, "c": 7.591, "beta": 106.89}, "sites": [["Ba", "4i", 0.1364, 0, 0.5883], ["Sr", "2a", 0, 0, 0], ["Sn", "4i", 0.3354, 0, 0.9795], ["Sb", "4i", 0.2126, 0, 0.2006], ["Sb", "4i", 0.4928, 0, 0.2947]], "relaxed_in": "r²SCAN+rVV10", "starting_structure": "a calculated one from the Alexandria database"}, "ground_state": {"method": "r²SCAN+rVV10", "program": "dft", "energy_above_hull_meV_per_atom": 52, "magnetic_order": "none"}, "notes_on_the_results": {"notes": ["By Löwdin's projections, Sn's valence shell holds 1.59 s and 2.34 p electrons, of which the p orbital along the axis of Vzz holds 0.87 electrons, and the two across it 0.74 each on average. These counts move charge from anions to cations, so they compare only between sites with like neighbours, and to about 0.03 electron. In our tests an imbalance of under 0.2 electron followed the gradient poorly. In a few test crystals an s electron was worth about +3.6 mm/s of shift, and a p electron −0.4."]}, "run_times": {"this_property": ["r²SCAN+rVV10 single point with electric field gradients, 2 runs (9 atoms): 24 s (672 k-points) and 45 s (1,280 k-points) on 16 vCPUs (AMD EPYC).", "r²SCAN+rVV10 single point (9 atoms, 315 k-points): 25 s on 16 vCPUs (AMD EPYC).", "Together these used 25 vCPU-minutes."]}}